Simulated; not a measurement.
{"formula": "ScZnIn", "space_group": "P6_3/mmc", "property": "Bader charges", "method": {"name": "r²SCAN, with Bader's analysis of the density", "program": "our DFT code", "known_error": "In our tests on over 100 crystals, our DFT code's and VASP's mean charges of an element differed by 0.01 e in the median, and by about 0.3 e at most, in perchlorates, where our DFT code's match a calculation with all the electrons."}, "notes": ["A Bader charge is not an oxidation state: in a salt it's usually smaller, and in an alloy it also counts how the atoms share the space.", "Our own script averages the atoms' charges, and gives any maximum of the density on a bond between two like atoms of a non-metal or metalloid to those atoms.", "Electrons between the atoms, as in an electride, count as an atom's unless the density has a maximum there."], "caution": "The crystal's structure or ground state is in some doubt; see the notes after the results.", "values": {"mean_charges_e": {"Sc": 1.4, "Zn": -0.57, "In": -0.83}, "mean_basin_volumes_Å3": {"Sc": 13.0, "Zn": 19.7, "In": 26.6}}, "structure": {"cell": {"a": 4.565, "c": 13.15}, "sites": [["Sc", "2a", 0, 0, 0], ["Sc", "2b", 0, 0, 0.25], ["Zn", "4f", "1/3", "2/3", 0.1346], ["In", "4f", "1/3", "2/3", 0.6201]], "relaxed_in": "r²SCAN", "starting_structure": "a calculated one from the Alexandria database"}, "ground_state": {"method": "r²SCAN", "program": "our DFT code", "energy_above_hull_meV_per_atom": 43, "magnetic_order": "antiferromagnetic", "kind_of_order_is_decided_in_this_method": false}, "notes_on_the_results": {"notes": ["The remaining notes are on the crystal's structure and ground state.", "The crystal lies 43 meV per atom above another structure of this formula, one from OQMD in space group P6_3mc.", "The magnetic order is undecided, since the lowest states are too close to rank with confidence. DFT often gives a metal weak moments that the real one lacks, so this one's may not be real."]}, "run_times": {"this_property": ["Our DFT code, r²SCAN single point with Bader charges (24 atoms, 288 k-points, spin-polarised): 94 s on 16 vCPUs (AMD EPYC)."]}}